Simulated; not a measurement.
{"formula": "LiUNbO6", "space_group": "P2_1/c", "property": "relaxed structure and formation energy", "method": {"name": "r²SCAN", "program": "dft", "known_error": "On compounds of Pa to Cm in our tests, with or without rVV10, it missed over 50 measured formation enthalpies by 0.07 to 0.08 eV per atom and 147 volumes by 2.2% on average."}, "notes": ["A learned potential took the relaxation's first steps, and DFT finished it. No distortion of lower symmetry was looked for, except any that an order of spins or orbitals brings, so the crystal may be unstable against one.", "The values with spin–orbit coupling rest on a further run, with no atom moved. All the others leave it out. With Pa to Cm we haven't tested the coupling's effect on the formation energy against measurement, and it can differ much between functionals and between programs.", "The hull is built from a list of measured and predicted phases of these elements, in the same method. Most of those were relaxed by a learned potential and then loosely by DFT, which in a few left the potential's cell as it was.", "In our tests the cohesive energies of 22 transition metals missed by 0.4 eV per atom on average, and a compound carries its elements' errors in proportion.", "In our tests the cohesive energies of Th to Cm missed by up to 1 eV per atom.", "A label such as O1 counts that element's sites, in the structure's order.", "The formation energy is relative to bcc Li, α-U, bcc Nb and O₂ molecules.", "Our list of phases has no other structure of this formula, so none was compared.", "Uranium has no stable isotope, so this crystal is radioactive.", "Where empty 5f levels set the gap, that in r²SCAN can be far narrower than a hybrid functional's, and we haven't tested it against measurement.", "With spin–orbit coupling a gap in r²SCAN is usually too narrow, so it needn't be nearer the real one than the gap without."], "caution": "Some of these results are doubtful; see the notes after them.", "values": {"formation_energy_eV_per_atom": -3.005, "energy_above_hull_meV_per_atom": 0, "cohesive_energy_eV_per_atom": 6.4, "band_gap_eV": 2.26, "gap_is_direct": false, "least_direct_gap_eV": 2.33, "density_g_per_cm3": 5.89, "volume_Å3_per_atom": 13.59, "magnetic_order": "none", "formation_energy_with_spin_orbit_eV_per_atom": -3.022, "band_gap_with_spin_orbit_eV": 1.96, "least_direct_gap_with_spin_orbit_eV": 1.96, "dimensions_of_bonding": 3, "is_polar": false, "nearest_neighbours_Å": {"Nb–O": 1.78, "U–O": 1.82, "Li–O": 1.95}, "neighbours": {"Li": "4 O (1 at 1.95, 1 at 1.96 and 2 at 2.13 Å) [LiO₄, with angles of 93 to 149°]", "U": "7 O (2 at 1.82 to 1.85 and 5 at 2.25 to 2.40 Å, the nearest two 176° apart) [distorted UO₇ pentagonal bipyramid]", "Nb": "6 O (5 at 1.78 to 1.98 and 1 at 2.40 Å) [NbO₆ octahedron, uneven bonds, angles 79 to 101°]", "O1": "1 Nb at 1.78 Å and 2 Li at 1.95 and 1.96 Å", "O2": "1 U at 1.85 Å and 2 Li at 2.13 Å", "O3 and O4": "1 Nb at 1.97 to 1.98 Å and 2 U at 2.25 to 2.40 Å", "O5": "2 Nb at 1.98 Å (144° apart) and 1 U at 2.40 Å", "O6": "1 U at 1.82 Å and 1 Nb at 2.40 Å"}, "shortest_distances_of_other_pairs_Å": {"Li–Li": 2.75, "Li–Nb": 3.23, "U–Nb": 3.46, "Li–U": 3.6, "Nb–Nb": 3.78, "U–U": 3.83}, "lowest_mixture_of_other_formulas": [{"formula": "LiNbO3", "space_group": "R3c", "share_of_atoms": 0.556, "formation_energy_eV_per_atom": -2.797, "structure_is_from": "the Materials Project"}, {"formula": "UO3", "space_group": "I4/mmm", "share_of_atoms": 0.444, "formation_energy_eV_per_atom": -3.24, "structure_is_from": "our own calculations"}], "energy_above_that_mixture_meV_per_atom": -12}, "structure": {"cell": {"a": 10.244, "b": 6.439, "c": 7.551, "beta": 100.81}, "sites": [["Li", "4e", 0.0014, 0.0001, 0.3184], ["U", "4e", 0.307, 0.1987, 0.5786], ["Nb", "4e", 0.2748, 0.7493, 0.8192], ["O", "4e", 0.0975, 0.7483, 0.275], ["O", "4e", 0.1251, 0.161, 0.5332], ["O", "4e", 0.296, 0.0527, 0.2855], ["O", "4e", 0.3035, 0.0477, 0.868], ["O", "4e", 0.3107, 0.6745, 0.0788], ["O", "4e", 0.4875, 0.2176, 0.6249]], "relaxed_in": "r²SCAN", "before_relaxation": {"source": "a calculated one from the Materials Project", "space_group": "P2_1/c", "cell": {"a": 10.428, "b": 6.495, "c": 7.624, "beta": 100.68}, "sites": [["Li", "4e", 0.0018, 0.0024, 0.321], ["U", "4e", 0.3068, 0.1991, 0.5791], ["Nb", "4e", 0.2758, 0.7491, 0.8199], ["O", "4e", 0.0988, 0.7499, 0.2753], ["O", "4e", 0.1254, 0.1601, 0.5338], ["O", "4e", 0.2966, 0.0551, 0.2849], ["O", "4e", 0.3028, 0.0494, 0.87], ["O", "4e", 0.3118, 0.6717, 0.0795], ["O", "4e", 0.4867, 0.2175, 0.625]]}}, "notes_on_the_results": {"notes": ["Through its 4 O, Li shares an edge with 1 Li, and corners with 2 Li (Li–O–Li 120°), 2 U and 2 Nb. Through its 7 O, U shares edges with 2 U and 2 Nb, and corners with 2 Li and 3 Nb. Through its 6 O, Nb shares edges with 2 U, and corners with 2 Li, 3 U and 2 Nb (Nb–O–Nb 144°).", "The relaxed crystal is itself among the listed phases, one from the Materials Project, and the Materials Project or the COD lists a sample in its space group.", "No moments survive from a start with parallel spins.", "The band gap is indirect, from a point near k = (0, 0.44, 0) to Γ. The least direct gap lies at the zone-boundary point k = (0.5, 0, 0). Here k is in the reciprocal axes of the conventional cell.", "Its band edges weren't searched for again with spin–orbit coupling, so its gap with that may be too wide."]}, "run_times": {"relaxation_and_ground_state": ["The learned potential PET-OMat, first guess at the structure, which DFT may not use (36 atoms): 10 s on 4 vCPUs (Intel Xeon).", "r²SCAN single point, 2 runs (36 atoms): 27 s (80 k-points) and 32 s (18 k-points, spin-polarised) on 16 vCPUs (AMD EPYC).", "r²SCAN single point (36 atoms, 18 k-points): 30 s on 4 vCPUs (AMD EPYC).", "r²SCAN relaxation (36 atoms, 18 k-points, 8 steps): 66 s on 16 vCPUs (Intel Xeon).", "r²SCAN single point with band energies, 3 runs (36 atoms, 18 k-points): from 18 s (bands at 25 k-points) to 35 s (bands at 63 k-points) on 16 vCPUs (AMD EPYC), summing to 71 s.", "r²SCAN+SOC single point with band energies (36 atoms, 18 k-points, bands at 12 k-points): 4.0 min on 16 vCPUs (AMD EPYC).", "Together these used 2.0 vCPU-hours."]}}